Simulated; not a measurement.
{"formula": "GeNb2O6", "space_group": "Cc", "property": "point defect", "of": {"defect": "Ga on Ge's site"}, "method": {"name": "DD-RSH-CAM supercell at one k-point, with the atoms held where r²SCAN left them after a search in PBEsol, and corrected for its size", "program": "VASP 6.6.1, with our DFT code for the band gap and the permittivities, and pydefect 0.10.1 for the correction", "known_error": "Seventeen donors' levels were 0.19 eV from measured ones on average, but the six deeper than 0.1 eV were 0.4 off and the worst 1.7."}, "notes": ["Charges from +1 to −1 were calculated, in a supercell of 72 atoms whose images lie 10.4 Å apart. There, at one mean-value k-point, away from Γ, VASP relaxed eight defect structures with PBEsol, and then, with r²SCAN, the best at each charge that the defect held. A relaxation stops, often at its first step in the second functional, once it is predicted to gain under 4 meV more in the first or 8 meV in the second, and that gain is counted. One that runs out of steps may have up to 50 meV left. The size correction (after Kumagai and Oba) uses a static permittivity of 20 to 47 by axis.", "VASP then ran DD-RSH-CAM on three of the defect's structures and on the perfect cell, with the atoms held. Those are the states that were stable in r²SCAN or might become so, and the hybrid hasn't tested any other charge. The valence-band top is the perfect cell's highest level, moved by r²SCAN's step from its k-point to the true top, and the gap of 3.1 eV is DD-RSH-CAM's by our DFT code. DD-RSH-CAM's share of exact exchange falls from 100% at short range to 17% at long range, which is the inverse of the crystal's electronic permittivity, and is half way between at 0.4 Å. Where a band edge is made of d levels whose shell isn't full, DD-RSH-CAM's gap can be far too wide: by 1 to 3 eV in the monoxides from MnO to NiO (Liu et al., 2020, J. Phys.: Condens. Matter 32, 015502). In our tests it is 0.7 eV too wide in TiO₂, whose shell is empty, and in LiCoO₂, whose cobalt has no moment, it is 6.5 eV where HSE06 gives 4.2.", "Only the nearest neighbours are listed, so longer bonds may be left out.", "The remaining notes are on the crystal's structure and ground state.", "The gap in r²SCAN is typically 20 to 30% too narrow, by our tests."], "values": {"host_band_gap_eV": 3.08, "stable_charges": [1, 0, -1], "transition_levels": [{"charges": "+1/0", "above_valence_band_eV": 1.9, "below_conduction_band_eV": 1.18}, {"charges": "0/-1", "above_valence_band_eV": 2.22, "below_conduction_band_eV": 0.86}]}, "structure": {"cell": {"a": 16.862, "b": 4.876, "c": 5.574, "beta": 89.99}, "sites": [["Ge", "4a", 0, 0.1895, 0], ["Nb", "4a", 0.1627, 0.2457, 0.3805], ["Nb", "4a", 0.3255, 0.2567, 0.0232], ["O", "4a", 0.0599, 0.077, 0.2946], ["O", "4a", 0.1321, 0.4588, 0.6309], ["O", "4a", 0.2083, 0.0612, 0.0457], ["O", "4a", 0.2713, 0.4371, 0.3423], ["O", "4a", 0.3483, 0.0415, 0.7598], ["O", "4a", 0.4213, 0.4253, 0.0756]], "relaxed_in": "r²SCAN", "starting_structure": "a guess, made by putting other elements into another crystal's structure, and relaxing or resizing it with learned potentials"}, "ground_state": {"method": "r²SCAN", "program": "our DFT code", "energy_above_hull_meV_per_atom": 17, "magnetic_order": "none"}, "notes_on_the_results": {"notes": ["As the Fermi level rises through the gap, the defect's charge goes from +1 to 0, then −1. (+1/0) lies 1.90 eV above the valence-band top and 1.18 eV below the conduction-band bottom. (0/−1) lies 2.22 eV above the valence-band top and 0.86 eV below the conduction-band bottom.", "Counting from the valence-band top, the study from r²SCAN's energies, in HSE06's gap of 2.7 eV, has (+1/0) at 1.56 eV; (0/−1) at 1.80 eV. That puts (+1/0) 1.13 eV and (0/−1) 0.89 eV below HSE06's conduction-band bottom.", "At a charge of −1, it has 3 O at 2.07 to 2.24 Å, where Ge had 3 O at 1.90 to 2.00 Å. At a charge of 0, with one unpaired electron and 58% of the atoms' spin on one Ga, it has 3 O at 1.87 to 1.99 Å, where Ge had 3 O at 1.90 to 2.00 Å. At a charge of +1, it has 4 O at 1.80 to 2.05 Å, where Ge had 3 O at 1.90 to 2.00 Å, and lies 0.6 Å off the site."]}, "run_times": {"this_property": ["Our DFT code, r²SCAN DFPT permittivity and Born charges with their ground state (18 atoms, 72 k-points, further k-points of its own for the field's response): 26 s on 16 vCPUs (AMD EPYC).", "Our DFT code, RPA@r²SCAN dielectric matrix at one q-point with its ground state (18 atoms, 6 k-points, 956 empty bands, 150 eV screening cutoff): 63 s on 16 vCPUs (Intel Xeon).", "Our DFT code, DD-RSH-CAM single point (18 atoms, 36 k-points): 35 s on 16 vCPUs (AMD EPYC).", "Our DFT code, DD-RSH-CAM's screened stand-in single point with band energies (18 atoms, 36 k-points, bands at 2 k-points): 2.6 min on 16 vCPUs (Intel Xeon).", "Our DFT code, r²SCAN single point (18 atoms, 36 k-points): 14 s on 4 vCPUs (Intel Xeon).", "Our DFT code, HSE06 single point with band energies (18 atoms, 36 k-points, bands at 2 k-points): 46 s on 16 vCPUs (AMD EPYC).", "Our DFT code, r²SCAN single point with band energies (18 atoms, 100 k-points, bands at 4 k-points): 39 s on 4 vCPUs (Intel Xeon).", "Our DFT code, r²SCAN DFPT Γ-point phonons, permittivity and Born charges with their ground state (18 atoms, 72 k-points, further k-points of its own for the field's response): 89 s on 16 vCPUs (AMD EPYC).", "pydefect, finite-size charge corrections, 9 runs: 1 to 3 s each on 4 vCPUs (AMD EPYC), summing to 17 s.", "Its runs, timed or not, include those on the perfect crystal, and the semilocal search for the defect's structures."]}}